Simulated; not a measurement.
{"formula": "ZrFeNiSi2", "space_group": "I-4m2", "property": "orbital make-up of the electronic states", "method": {"name": "r²SCAN, with Löwdin's projections of the states", "program": "our DFT code", "known_error": "In our tests on 61 crystals, our DFT code and VASP agreed within 0.05 eV on a centre and 1 point on a share nine times in ten, but another choice of orbitals often changes a share by 10 to 60% of itself, and typically moves a centre by 0.1 eV, or by 0.3 for an early metal's d and 0.7 for a metal's p."}, "notes": ["Our DFT code projects the states on free atoms' orbitals, made orthogonal by Löwdin's method, and our own script averages over energy, so counts and shares are approximate.", "A shell's centre is the mean energy of the middle 80% of its filled states, over all its element's atoms, and its marks are the means around their 10% and 90% points. Its count includes its share of the bonds, so a formally empty shell has one too.", "Energies are from the Fermi level, and states are counted down to −12 eV, or −17 for Zr 4d and Si 3p. A shell may have gaps between its marks, so its centre is a mean and needn't be a level. Weight in a distant band can pull a mark far out, and the centre too.", "Densities of states are of both spins, and are converged to about 5%, except beside narrow peaks and in dips. Those at the Fermi level are averaged over about 0.1 eV, so beside a steep edge they take in its tail.", "The rest of the states lies in shells that aren't named, such as most elements' outer s, or in no orbital, as between the atoms. Most metals' empty p shells aren't projected on, so their neighbours' counts and shares take in part of that weight.", "The remaining notes are on the crystal's structure and ground state.", "r²SCAN puts the magnetic metals Cr, Fe and Co too low in energy beside many of their compounds, so one that has been made can seem unstable, most of all where that element is among its competing phases.", "A non-collinear magnetic order, of which none was calculated, may be lower.", "r²SCAN can give a metal moments that are too large, or that the real one lacks, and can choose the wrong order."], "caution": "The crystal's structure or ground state is in some doubt; see the notes after the results.", "values": {"filled_shells": {"Zr 4d": {"electrons_per_atom": 3.1, "centre_eV": -2.62, "lower_mark_eV": -7.1, "upper_mark_eV": -0.4}, "Fe 3d": {"electrons_per_atom": 7.0, "centre_eV": -1.99, "lower_mark_eV": -4.2, "upper_mark_eV": -0.5}, "Ni 3d": {"electrons_per_atom": 8.9, "centre_eV": -2.68, "lower_mark_eV": -4.3, "upper_mark_eV": -1.2}, "Si 3p": {"electrons_per_atom": 3.1, "centre_eV": -4.08, "lower_mark_eV": -7.1, "upper_mark_eV": -1.7}}, "states_at_the_fermi_level_per_eV_per_atom": 0.45, "mean_states_per_eV_per_atom_in_ranges_from_the_fermi_level": {"−1.5 to 0 eV": 0.85, "−0.3 to 0 eV": 0.52, "0 to 0.3 eV": 0.44, "0 to 1.5 eV": 0.46}, "shares_at_the_fermi_level_percent": {"Fe 3d": 33, "Zr 4d": 30, "Ni 3d": 17, "Si 3p": 12, "the rest": 8}, "states_at_the_fermi_level_per_eV_per_atom_of_its_element": {"Zr 4d": 0.68, "Fe 3d": 0.73, "Ni 3d": 0.39, "Si 3p": 0.14}}, "structure": {"cell": {"a": 3.766, "c": 9.651}, "sites": [["Zr", "2a", 0, 0, 0], ["Fe", "2c", 0, 0.5, 0.25], ["Ni", "2d", 0, 0.5, 0.75], ["Si", "4e", 0, 0, 0.3786]], "relaxed_in": "r²SCAN", "starting_structure": "a calculated one from the Alexandria database"}, "ground_state": {"method": "r²SCAN", "program": "our DFT code", "energy_above_hull_meV_per_atom": 25, "magnetic_order": "antiferromagnetic"}, "notes_on_the_results": {"notes": ["Within 1.5 eV of the Fermi level the density of states, per eV and atom and averaged over about 0.1 eV, is highest (1.25) at −1.30 eV. Within 1.5 eV of the Fermi level it is lowest (0.34) at +0.80 eV.", "The remaining notes are on the crystal's structure and ground state.", "In its magnetic order, a distortion strains the crystal by up to 0.2%, which is averaged out in the structure that is given."]}, "run_times": {"this_property": ["Our DFT code, r²SCAN single point with density of states (10 atoms, 500 k-points, 3,610-point k-mesh for the density of states, spin-polarised): 1.9 min on 16 vCPUs (AMD EPYC)."]}}